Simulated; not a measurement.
{"material": "amorphous SiO₂/largely crystalline HfO₂ with an oxide layer of 50% La and 50% Ra", "family": "dipole layers between amorphous silica and largely crystalline hafnia", "design": {"dopant": "La", "codopant": "Ra", "share": 50}, "added_cations_1e14_per_cm2": {"La": 3.63, "Ra": 3.63}, "method": "Learned potentials made this structure. NEP89 quenched the two films, and PET-MAD relaxed them, and then, with every mass set to 25 u, melted the middle of the stack at 5000 K, held it at 3200 K for 4.5 ps, cooled it to 1400 K in 9 ps and then to 100 K, and relaxed it. r²SCAN at 500 eV (PAW, Γ point, dipole correction) then relaxed it for up to 12 steps, towards 0.12 eV/Å. Atoms tagged 0 stayed where the potentials put them, and those tagged 2 moved as one body. The undoped stacks' and crystalline oxides' values were calculated beforehand in the DFT code, with the same PAW files. A threshold shift is the vacuum step of a blank, which is the same stack with a layer of HfO₂, less this stack's.", "check_against_measurements": "This method missed its check: for six elements, differences between mean shifts were 0.32 V off, where 0.25 was allowed and predicting no change gives 0.44. That supports a large change's direction, and not its size. The other quantities are unchecked. No measured shift was compared for Ra.", "limits": "There is no silicon channel, gate metal or fixed charge, and the layer was put at the interface by hand. The potentials have no explicit long-range electrostatics. PET-MAD's energies favour large dipoles more than r²SCAN's do, so it probably exaggerates differences between layers. The slab's free faces can set its gap. The melt's height is fixed by an assumed volume for each oxide, which the added thickness mostly repeats.", "note": "This is one small glass. Its step scatters from glass to glass by 0.6 to 1.2 V, depending on the layer, so only the mean of many is a prediction. A state's shares are as the DFT code divides it among the atoms, and another division would give other shares.", "zero_of_the_shifts": "The blank only adds HfO₂ to HfO₂, which should shift nothing, yet its vacuum step lies 0.26 ± 0.05 V from that of the stack with no layer, for an unknown cause. So the zero of these shifts is unsure by about that much, and those from the blank were mostly more negative than the measured ones.", "threshold_shift_of_all_cells_V": {"mean": -1.103, "standard_error": 0.084, "cells": 127, "mean_from_the_stack_with_no_layer": -0.842}, "r2SCAN": {"vacuum_step_hafnia_less_silica_eV": 0.091, "slab_gap_eV": 4.043, "highest_filled_state_shares": {"Si": 0.0, "O": 0.95, "Hf": 0.05, "Ra": 0.0, "La": 0.0}, "lowest_empty_state_shares": {"Si": 0.08, "O": 0.56, "Hf": 0.1, "Ra": 0.08, "La": 0.18}, "threshold_shift_V": -1.957, "largest_force_left_eV_per_angstrom": 0.113, "dopants": {"La": {"effective_coordination_number": 5.06, "oxygen_bond_angstrom": 2.399, "share_of_its_oxygens_on_Si": 0.78, "share_of_its_oxygens_on_Hf": 0.33}, "Ra": {"effective_coordination_number": 6.58, "oxygen_bond_angstrom": 2.831, "share_of_its_oxygens_on_Si": 0.21, "share_of_its_oxygens_on_Hf": 0.88}}, "Si_O_Si_bridges": 43, "oxygens_on_one_Si": 11, "O_O_bonds": 0}, "structure_from_the_learned_potentials": {"cell_angstrom": [10.5, 10.5, 30.0], "elements": "Si O O O O Si O Si O O O O O O O O Si O O O O Si Si O Si Si Si Si O O O O O O O O O Si O O O Si Si O O O Si O Si Si Si Si O O Si O O O O O O O Si Si O O Si Si O Si O O O O O O O Hf O O O O O O Hf Hf Hf Hf Hf Hf Hf O O Hf Hf Hf Hf Hf Hf Hf Hf Hf Hf O O O O O Hf O O O Hf O O Hf O O O O O O O O O O O O O Hf O O Hf O O O O O Hf O O O O O O Ra O O Ra O La La O O O O O La Ra O La Ra", "tags": "000001100110010111111111100010001000000110111110011101001001010011111110221112121112121112222121111112212212211121221112221222122211222211122112111111111111111111", "positions_angstrom": [[9.438, 1.567, 7.43], [3.667, 6.087, 7.589], [10.252, 8.343, 5.809], [7.912, 2.169, 7.582], [0.241, 3.894, 8.711], [0.839, 9.403, 11.204], [4.055, 1.266, 11.744], [0.986, 3.529, 7.337], [6.335, 0.138, 7.344], [6.86, 5.377, 11.351], [4.059, 9.147, 11.622], [3.45, 8.221, 9.112], [4.907, 9.695, 5.452], [8.294, 1.596, 10.334], [9.073, 8.654, 8.308], [10.312, 1.753, 14.141], [2.568, 5.008, 11.051], [6.672, 2.879, 11.681], [0.925, 5.306, 10.782], [3.432, 7.556, 13.689], [3.372, 6.395, 11.372], [6.529, 6.85, 10.846], [7.745, 4.142, 11.815], [1.397, 5.785, 13.353], [10.166, 4.971, 9.791], [6.342, 1.71, 7.699], [2.511, 9.424, 8.522], [1.383, 8.343, 6.012], [0.373, 2.3, 11.125], [2.467, 2.821, 7.46], [5.47, 8.047, 7.392], [5.261, 2.635, 6.883], [8.339, 4.06, 13.298], [9.355, 0.16, 6.649], [1.267, 4.969, 6.663], [10.402, 2.577, 6.574], [9.43, 6.233, 9.049], [3.481, 10.419, 5.864], [10.253, 1.352, 8.823], [1.858, 10.069, 9.885], [5.525, 6.715, 9.579], [2.72, 5.62, 6.342], [4.908, 10.441, 12.137], [9.073, 4.267, 10.81], [5.903, 1.859, 9.282], [5.716, 7.406, 12.2], [0.594, 0.316, 13.846], [7.583, 8.795, 6.064], [6.082, 9.27, 6.529], [6.744, 1.607, 10.663], [4.073, 7.617, 12.169], [9.248, 7.751, 9.615], [2.229, 6.995, 5.579], [9.939, 10.309, 11.033], [9.071, 9.065, 6.72], [2.196, 9.582, 5.294], [9.931, 9.71, 14.165], [1.453, 8.596, 7.618], [3.56, 4.339, 5.676], [7.853, 7.722, 10.504], [3.37, 10.364, 7.504], [0.104, 8.132, 10.347], [4.518, 7.212, 8.401], [3.714, 2.834, 6.363], [8.513, 7.416, 14.397], [2.606, 3.738, 12.137], [9.788, 8.255, 14.916], [1.761, 7.304, 13.522], [6.332, 0.202, 11.359], [9.856, 1.28, 10.409], [5.171, 10.433, 13.74], [3.457, 1.497, 5.433], [0.323, 9.943, 22.68], [3.827, 2.169, 22.888], [9.053, 3.807, 21.001], [4.087, 8.73, 18.689], [4.151, 1.04, 20.024], [7.326, 0.696, 24.268], [5.621, 3.54, 21.046], [7.322, 9.942, 22.681], [3.771, 3.708, 18.781], [3.189, 5.696, 16.639], [2.191, 3.288, 21.043], [5.574, 7.103, 24.699], [9.218, 2.371, 18.533], [3.825, 0.695, 24.267], [0.76, 2.044, 16.118], [9.083, 7.606, 19.589], [3.47, 3.853, 16.695], [2.074, 8.534, 23.164], [9.075, 3.287, 23.184], [9.073, 4.661, 24.653], [2.076, 1.846, 24.704], [7.235, 4.606, 20.472], [5.575, 8.533, 23.164], [0.234, 10.074, 20.558], [2.544, 2.101, 19.341], [8.723, 9.921, 17.428], [5.792, 7.67, 18.937], [3.808, 4.78, 20.532], [3.628, 9.656, 20.446], [7.324, 5.953, 24.279], [3.824, 5.954, 24.278], [5.458, 8.778, 20.889], [9.074, 7.102, 24.699], [5.573, 9.908, 24.631], [6.119, 7.256, 16.961], [2.072, 4.661, 24.653], [5.575, 3.285, 23.185], [4.858, 3.066, 15.474], [2.409, 2.086, 17.316], [9.482, 1.041, 20.093], [0.324, 5.952, 24.277], [7.583, 8.837, 18.767], [3.822, 4.693, 22.699], [0.325, 0.696, 24.267], [10.239, 0.776, 17.307], [7.729, 1.127, 17.89], [5.14, 6.019, 19.87], [0.323, 4.694, 22.698], [5.574, 4.661, 24.652], [7.325, 4.695, 22.698], [1.948, 8.743, 21.072], [0.325, 2.171, 22.889], [9.077, 9.906, 24.632], [2.073, 7.102, 24.697], [1.816, 0.265, 19.583], [3.824, 7.417, 22.882], [0.323, 7.416, 22.881], [9.075, 8.532, 23.164], [7.695, 3.717, 18.743], [10.174, 5.987, 19.228], [2.076, 3.285, 23.184], [9.075, 1.845, 24.706], [7.324, 7.416, 22.881], [7.326, 2.171, 22.89], [7.53, 9.861, 15.808], [9.63, 3.214, 16.585], [0.514, 4.61, 20.47], [5.577, 1.846, 24.706], [2.075, 9.908, 24.632], [2.136, 5.786, 20.273], [9.213, 8.683, 21.152], [3.82, 9.942, 22.679], [9.641, 8.235, 16.538], [7.354, 1.851, 14.951], [0.595, 3.168, 19.055], [1.742, 0.494, 15.007], [6.733, 0.747, 20.411], [2.007, 3.392, 15.151], [2.586, 2.146, 10.185], [3.493, 2.03, 13.921], [7.502, 6.397, 19.579], [1.431, 8.266, 12.274], [3.117, 4.285, 9.74], [1.381, 0.147, 12.44], [10.267, 9.034, 18.842], [6.295, 8.275, 14.926], [1.953, 7.647, 17.557], [0.882, 7.758, 14.826], [0.275, 3.921, 13.027], [8.375, 5.548, 16.74]]}, "structure_after_r2SCAN": {"cell_angstrom": [10.5, 10.5, 30.0], "elements": "Si O O O O Si O Si O O O O O O O O Si O O O O Si Si O Si Si Si Si O O O O O O O O O Si O O O Si Si O O O Si O Si Si Si Si O O Si O O O O O O O Si Si O O Si Si O Si O O O O O O O Hf O O O O O O Hf Hf Hf Hf Hf Hf Hf O O Hf Hf Hf Hf Hf Hf Hf Hf Hf Hf O O O O O Hf O O O Hf O O Hf O O O O O O O O O O O O O Hf O O Hf O O O O O Hf O O O O O O Ra O O Ra O La La O O O O O La Ra O La Ra", "tags": "000001100110010111111111100010001000000110111110011101001001010011111110221112121112121112222121111112212212211121221112221222122211222211122112111111111111111111", "positions_angstrom": [[9.438, 1.567, 7.43], [3.667, 6.087, 7.589], [10.252, 8.343, 5.809], [7.912, 2.169, 7.582], [0.241, 3.894, 8.711], [0.838, 9.48, 11.202], [4.079, 1.391, 11.672], [0.986, 3.529, 7.337], [6.335, 0.138, 7.344], [6.802, 5.408, 11.336], [4.032, 9.247, 11.604], [3.45, 8.221, 9.112], [4.907, 9.695, 5.452], [8.268, 1.603, 10.286], [9.073, 8.654, 8.308], [10.377, 1.944, 14.057], [2.561, 5.096, 11.001], [6.7, 2.904, 11.684], [0.908, 5.364, 10.756], [3.444, 7.658, 13.648], [3.362, 6.484, 11.325], [6.521, 6.888, 10.827], [7.729, 4.204, 11.793], [1.37, 5.95, 13.33], [10.157, 4.974, 9.783], [6.342, 1.71, 7.699], [2.511, 9.424, 8.522], [1.383, 8.343, 6.012], [0.31, 2.381, 11.099], [2.467, 2.821, 7.46], [5.47, 8.047, 7.392], [5.261, 2.635, 6.883], [8.33, 4.227, 13.268], [9.355, 0.16, 6.649], [1.267, 4.969, 6.663], [10.402, 2.577, 6.574], [9.43, 6.233, 9.049], [3.481, 10.419, 5.864], [10.253, 1.352, 8.823], [1.854, 10.102, 9.856], [5.54, 6.714, 9.547], [2.72, 5.62, 6.342], [4.876, 10.547, 12.109], [9.033, 4.298, 10.77], [5.892, 1.891, 9.266], [5.702, 7.5, 12.13], [0.7, 0.531, 13.775], [7.583, 8.795, 6.064], [6.082, 9.27, 6.529], [6.727, 1.636, 10.652], [4.06, 7.708, 12.133], [9.266, 7.757, 9.62], [2.229, 6.995, 5.579], [9.92, 10.352, 11.045], [9.071, 9.065, 6.72], [2.196, 9.582, 5.294], [10.084, 9.914, 14.16], [1.453, 8.596, 7.618], [3.56, 4.339, 5.676], [7.866, 7.73, 10.498], [3.37, 10.364, 7.504], [0.114, 8.181, 10.344], [4.518, 7.212, 8.401], [3.714, 2.834, 6.363], [8.618, 7.656, 14.399], [2.603, 3.848, 12.096], [9.882, 8.494, 14.942], [1.777, 7.446, 13.568], [6.3, 0.219, 11.304], [9.828, 1.317, 10.408], [5.156, 10.604, 13.7], [3.457, 1.497, 5.433], [0.407, 10.525, 22.625], [3.911, 2.752, 22.833], [9.152, 4.375, 21.006], [4.12, 9.234, 18.638], [4.236, 1.587, 19.919], [7.41, 1.279, 24.214], [5.705, 4.099, 20.983], [7.405, 10.525, 22.626], [3.815, 4.23, 18.674], [3.114, 6.07, 16.431], [2.269, 3.816, 20.985], [5.657, 7.686, 24.644], [9.349, 2.794, 18.4], [3.909, 1.278, 24.212], [0.855, 2.338, 16.007], [9.121, 8.115, 19.527], [3.484, 4.262, 16.566], [2.158, 9.116, 23.109], [9.158, 3.87, 23.129], [9.156, 5.244, 24.598], [2.159, 2.429, 24.649], [7.351, 5.104, 20.42], [5.658, 9.116, 23.109], [0.317, 10.56, 20.487], [2.618, 2.625, 19.282], [8.789, 10.331, 17.343], [5.839, 8.222, 18.905], [3.89, 5.286, 20.452], [3.703, 10.207, 20.357], [7.407, 6.536, 24.224], [3.907, 6.536, 24.223], [5.533, 9.341, 20.823], [9.157, 7.685, 24.644], [5.656, 10.49, 24.576], [6.188, 7.751, 16.937], [2.156, 5.244, 24.598], [5.659, 3.868, 23.13], [4.898, 3.466, 15.379], [2.43, 2.533, 17.262], [9.573, 1.529, 20.001], [0.407, 6.535, 24.222], [7.642, 9.362, 18.729], [3.906, 5.276, 22.644], [0.409, 1.279, 24.212], [10.335, 1.148, 17.234], [7.834, 1.583, 17.73], [5.134, 6.585, 19.782], [0.407, 5.277, 22.642], [5.658, 5.244, 24.598], [7.408, 5.278, 22.643], [2.033, 9.279, 21.016], [0.408, 2.754, 22.834], [9.161, 10.488, 24.577], [2.157, 7.685, 24.642], [1.888, 0.799, 19.552], [3.908, 8.0, 22.827], [0.407, 7.999, 22.826], [9.158, 9.115, 23.109], [7.837, 4.132, 18.744], [10.215, 6.487, 19.17], [2.16, 3.868, 23.129], [9.159, 2.428, 24.651], [7.408, 7.999, 22.826], [7.41, 2.754, 22.835], [7.661, 10.239, 15.689], [9.767, 3.585, 16.451], [0.58, 5.123, 20.409], [5.661, 2.428, 24.651], [2.159, 10.491, 24.577], [2.211, 6.288, 20.175], [9.314, 9.156, 21.099], [3.903, 10.524, 22.624], [9.675, 8.551, 16.556], [7.42, 2.279, 15.057], [0.652, 3.688, 19.002], [1.884, 0.799, 14.885], [6.838, 1.325, 20.339], [2.067, 3.672, 15.004], [2.512, 2.2, 10.2], [3.62, 2.318, 13.871], [7.536, 6.88, 19.516], [1.408, 8.396, 12.31], [3.081, 4.349, 9.691], [1.422, 0.29, 12.342], [10.342, 9.506, 18.797], [6.389, 8.649, 14.871], [1.947, 7.906, 17.749], [0.945, 7.917, 14.89], [0.255, 4.096, 13.012], [8.389, 5.951, 16.745]]}, "run_times": ["melt and quench of 2 cells with the learned potential PET-MAD, 64 runs (162 atoms): 2,928 to 5,736 s each on 4 vCPUs (AMD EPYC, Intel Xeon).", "r²SCAN relaxation, 128 runs (162 atoms): 255 to 2,929 s each on 16 vCPUs (AMD EPYC, Intel Xeon).", "HSE06 single point, 4 runs (162 atoms): 498 to 577 s each on 16 vCPUs (AMD EPYC)."]}